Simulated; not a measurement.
{"formula": "Zr3Au4Ga2", "space_group": "C2/m", "property": "magnetic moments under pressure", "method": {"name": "r²SCAN, from cells of slightly less and more volume with the shape and atoms relaxed, at 0 K", "program": "dft", "known_error": "In our tests of r²SCAN on three strongly magnetic metals, the net moment's fall with pressure was within 12% of the measured one in two of them, but three times too small in YFe₂, and in 29 crystals whose d ln m/d ln V was 1 or more, another meta-GGA found no magnetic order in half, and typically differed by a factor of two in the rest."}, "notes": ["The values leave out spin–orbit coupling."], "caution": "The crystal's structure or ground state is in some doubt; see the notes after the results.", "values": {"log_moment_slope_with_log_volume": 6.5, "hydrostatic_bulk_modulus_GPa": 135}, "structure": {"cell": {"a": 9.982, "b": 4.576, "c": 8.462, "beta": 122.08}, "sites": [["Zr", "2a", 0, 0, 0], ["Zr", "4i", 0.3363, 0, 0.3303], ["Au", "4i", 0.0653, 0, 0.3916], ["Au", "4i", 0.287, 0, 0.9426], ["Ga", "4i", 0.3888, 0, 0.7194]], "relaxed_in": "r²SCAN", "starting_structure": "a calculated one from the Alexandria database"}, "ground_state": {"method": "r²SCAN", "program": "dft", "energy_above_hull_meV_per_atom": 43, "magnetic_order": "ferrimagnetic", "kind_of_order_is_decided_in_this_method": false}, "notes_on_the_results": {"notes": ["With 2% less and more volume (steps of 0.02 in ln V), and the shape and atoms relaxed, in the same magnetic order, the pressure changes by +2.83 and −2.57 GPa, which is a bulk modulus of 135 GPa. Each 1% of volume changes a by 0.36%, b by 0.20% and c by 0.27%, and the angles too.", "The integral of the spin density's size, which is 0.09 μB per atom, changes by −13.57% when squeezed and by +12.43% when stretched, so d ln m/d ln V is 6.50. The net moment changes by +0.012 and −0.011 μB per formula unit.", "The remaining notes are on the crystal's structure and ground state.", "The magnetic order is undecided, since the lowest states are too close to rank with confidence. DFT often gives a metal weak moments that the real one lacks, so this one's may not be real."]}, "run_times": {"this_property": ["r²SCAN relaxation in a fixed cell, 7 runs (9 atoms, 576 k-points, spin-polarised): from 59 s (3 steps) to 2.2 min (4 steps) on 16 vCPUs (Intel Xeon), summing to 11 min."]}}